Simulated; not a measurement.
{"formula": "Gd4BC2Br3", "space_group": "P2_1/m", "property": "magnetic ground state among collinear orders", "method": {"name": "r²SCAN", "program": "dft", "known_error": "On compounds whose moments are Gd's in our tests, it told rightly whether a magnet has a net moment or is an antiferromagnet in 74 of 88, and gave a net moment to 14 of the 68 antiferromagnets. Its competing phases and elements may have used any of our builds. Put on one zero, their energies agreed within 0.13 meV per atom in nine of ten, but about one magnetic run in fifty ended in another state."}, "notes": ["The moments are spins alone, and a site's is that within a sphere whose radius is about 0.4 of its atom's shortest bond.", "A label such as Gd1 counts that element's sites, in the structure's order.", "The polarisation is averaged over about 0.1 eV.", "r²SCAN can choose the wrong magnetic order in a metal."], "caution": "Some of these results are doubtful; see the notes after them.", "structure": {"cell": {"a": 9.671, "b": 3.69, "c": 12.524, "beta": 106.62}, "sites": [["Gd", "2e", 0.0424, 0.25, 0.1937], ["Gd", "2e", 0.2156, 0.25, 0.733], ["Gd", "2e", 0.7438, 0.25, 0.9802], ["Gd", "2e", 0.8751, 0.25, 0.5404], ["B", "2e", 0.036, 0.25, 0.9796], ["C", "2e", 0.128, 0.25, 0.8947], ["C", "2e", 0.9502, 0.25, 0.3653], ["Br", "2e", 0.3613, 0.25, 0.5561], ["Br", "2e", 0.5342, 0.25, 0.1324], ["Br", "2e", 0.7152, 0.25, 0.7285]], "relaxed_in": "r²SCAN", "starting_structure": "a measured one from the Crystallography Open Database"}, "values": {"magnetic_order": "ferromagnetic", "kind_of_order_is_decided_in_this_method": false, "net_moment_μB_per_formula_unit": 28.59, "magnetisation_T": 1.56, "site_moments_μB": {"Gd1": 6.97, "Gd2": 6.94, "Gd3": 6.99, "Gd4": 6.97, "C1": -0.08, "C2": -0.2}, "spin_polarisation_at_fermi_level_percent": 50, "list_of_orders": [{"order": "parallel spins", "energy_meV_per_magnetic_atom": 0}, {"order": "spins opposed in none of the Gd1–Gd3 pairs at 3.33 Å, none of the Gd1–Gd2 pairs at 3.43 Å, none of the Gd2–Gd4 pairs at 3.48 Å, none of the Gd1–Gd3 pairs at 3.87 Å, all of the Gd2–Gd3 pairs at 5.16 Å, none of the Gd3–Gd4 pairs at 6.00 Å and all of the Gd2–Gd3 pairs at 6.34 Å", "energy_meV_per_magnetic_atom": 0.1}, {"order": "spins opposed in none of the Gd1–Gd3 pairs at 3.33 Å, none of the Gd1–Gd2 pairs at 3.43 Å, none of the Gd2–Gd4 pairs at 3.48 Å, all of the Gd1–Gd3 pairs at 3.87 Å, none of the Gd2–Gd3 pairs at 5.16 Å, all of the Gd3–Gd4 pairs at 6.00 Å and none of the Gd2–Gd3 pairs at 6.34 Å", "energy_meV_per_magnetic_atom": 0.5}, {"order": "spins opposed in none of the Gd1–Gd3 pairs at 3.33 Å, none of the Gd1–Gd2 pairs at 3.43 Å, none of the Gd2–Gd4 pairs at 3.48 Å, all of the Gd1–Gd3 pairs at 3.87 Å, all of the Gd2–Gd3 pairs at 5.16 Å, all of the Gd3–Gd4 pairs at 6.00 Å and all of the Gd2–Gd3 pairs at 6.34 Å", "energy_meV_per_magnetic_atom": 1.0}]}, "ground_state": {"method": "r²SCAN", "program": "dft", "energy_above_hull_meV_per_atom": 0}, "notes_on_the_results": {"notes": ["By their coarse meshes of k-points, the list's energies can be several meV off.", "The magnetic order is undecided, since the lowest states are too close to rank with confidence. One of them has opposed spins and no net moment, and the values are for another. The pairs that Br bridges at over 140° are Gd–Br–Gd at 6.00 Å (147°) and 6.34 Å (172°).", "This is the lowest state found from 53 collinear starts. The list's distances and energies, per Gd, are from rougher runs with fewer k-points, on the structure relaxed from parallel spins. With the full k-points, and relaxed only where that promised a gain, the best other state lies within 0.1 meV per Gd of it. The list leaves out further states, from +1.1 up."]}}